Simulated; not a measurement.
{"formula": "NbCr4Sn", "space_group": "F-43m", "property": "magnetic ground state among collinear orders", "method": {"name": "r²SCAN", "program": "dft", "known_error": "On metals of V to Ni other than oxides and halides in our tests, it told rightly whether a magnet has a net moment or is an antiferromagnet in 82 of 96, made strong magnets' net moments 14% too large on average, and gave moments to 13 of 22 that have no magnetic order. Its competing phases and elements may have used any of our builds. Put on one zero, their energies agreed within 0.13 meV per atom in nine of ten, but about one magnetic run in fifty ended in another state."}, "notes": ["The values leave out spin–orbit coupling.", "r²SCAN puts the magnetic metals Cr, Fe and Co too low in energy beside many of their compounds, so one that has been made can seem unstable, most of all where that element is among its competing phases."], "values": {"magnetic_order": "none", "kind_of_order_is_decided_in_this_method": true, "net_moment_μB_per_formula_unit": 0.0}, "structure": {"cell": {"a": 6.921}, "sites": [["Nb", "4a", 0, 0, 0], ["Cr", "16e", 0.6251, 0.6251, 0.6251], ["Sn", "4c", 0.25, 0.25, 0.25]], "relaxed_in": "r²SCAN", "starting_structure": "a calculated one from the Alexandria database"}, "ground_state": {"method": "r²SCAN", "program": "dft", "energy_above_hull_meV_per_atom": 272}, "notes_on_the_results": {"notes": ["No lower state came from starting with parallel or opposed spins."]}}